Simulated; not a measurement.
{"formula": "Pt4Cu3Zn", "space_group": "I4/mmm", "property": "relaxed structure and formation energy", "method": {"name": "r²SCAN", "program": "our DFT code", "known_error": "On alloys and other crystals with few anions or none in our tests, it missed measured formation enthalpies by 0.05 eV per atom and volumes by 1.5% on average. Its competing phases and elements may have used any of our builds. Put on one zero, their energies agreed within 0.13 meV per atom in nine of ten, but about one magnetic run in fifty ended in another state."}, "notes": ["A learned potential took the relaxation's first steps, and DFT finished it. No distortion of lower symmetry was looked for, except any that an order of spins or orbitals brings, so the crystal may be unstable against one.", "The values with spin–orbit coupling rest on a further run, with no atom moved. All the others leave it out. In our tests on six compounds, our DFT code and VASP differed by 0.01 eV per atom on average in the coupling's effect on the formation energy.", "The hull is built from a list of measured and predicted phases of these elements, in the same method. Most of those were relaxed by a learned potential and then loosely by DFT, which in a few left the potential's cell as it was.", "In our tests the cohesive energies of 22 transition metals missed by 0.4 eV per atom on average, and a compound carries its elements' errors in proportion.", "The states at the Fermi level are averaged over about 0.1 eV.", "A label such as Cu1 counts that element's sites, in the structure's order.", "The formation energy is relative to fcc Pt, fcc Cu and hcp Zn.", "Our list of phases has no other structure of this formula, so none was compared."], "structure": {"cell": {"a": 3.936, "c": 14.071}, "sites": [["Pt", "8g", 0, 0.5, 0.1255], ["Cu", "2a", 0, 0, 0], ["Cu", "4e", 0, 0, 0.2499], ["Zn", "2b", 0, 0, 0.5]], "relaxed_in": "r²SCAN", "before_relaxation": {"source": "a calculated one from the Alexandria database", "space_group": "I4/mmm", "cell": {"a": 3.959, "c": 14.371}, "sites": [["Pt", "8g", 0, 0.5, 0.1256], ["Cu", "2a", 0, 0, 0], ["Cu", "4e", 0, 0, 0.2499], ["Zn", "2b", 0, 0, 0.5]]}}, "values": {"formation_energy_eV_per_atom": -0.292, "energy_above_hull_meV_per_atom": 8, "cohesive_energy_eV_per_atom": 4.78, "band_gap_eV": 0.0, "states_at_fermi_level_per_eV_per_atom": 0.38, "unenhanced_sommerfeld_coefficient_mJ_per_K2_per_mol_of_atoms": 0.9, "density_g_per_cm3": 15.79, "volume_Å3_per_atom": 13.62, "magnetic_order": "none", "formation_energy_with_spin_orbit_eV_per_atom": -0.272, "band_gap_with_spin_orbit_eV": 0.0, "states_at_fermi_level_with_spin_orbit_per_eV_per_atom": 0.43, "dimensions_of_bonding": 3, "is_polar": false, "nearest_neighbours_Å": {"Pt–Cu": 2.63, "Pt–Zn": 2.64}, "neighbours": {"Pt": "6 Cu (2 at 2.63 and 4 at 2.64 Å), 2 Zn at 2.64 Å and 4 Pt at 2.78 Å [cuboctahedron]", "Cu1": "8 Pt at 2.64 Å and 4 Zn at 2.78 Å [cuboctahedron]", "Cu2": "8 Pt (4 at 2.63 and 4 at 2.64 Å) and 4 Cu at 2.78 Å [cuboctahedron]", "Zn": "8 Pt at 2.64 Å and 4 Cu at 2.78 Å [cuboctahedron]"}, "shortest_distances_of_other_pairs_Å": {"Zn–Zn": 3.94}, "lowest_mixture_of_other_formulas": [{"formula": "PtCu", "space_group": "R-3m", "share_of_atoms": 0.667, "formation_energy_eV_per_atom": -0.184, "structure_is_from": "the Materials Project"}, {"formula": "Pt4CuZn3", "space_group": "I4/mmm", "share_of_atoms": 0.333, "formation_energy_eV_per_atom": -0.532, "structure_is_from": "Alexandria"}], "energy_above_that_mixture_meV_per_atom": 8}, "notes_on_the_results": {"notes": ["The relaxed crystal is itself among the listed phases, one from Alexandria.", "No lower state came from starting with parallel spins."]}, "run_times": {"relaxation_and_ground_state": ["The learned potential PET-MAD, first guess at the structure, which DFT may not use (8 atoms): 11 s on 4 vCPUs (AMD EPYC).", "Our DFT code, r²SCAN single point, 5 runs (8 atoms): from 7 s (400 k-points, light settings) to 14 s (800 k-points) on 4 vCPUs (AMD EPYC), summing to 54 s.", "Our DFT code, r²SCAN relaxation (8 atoms, 400 k-points, 6 steps): 14 s on 4 vCPUs (AMD EPYC).", "Our DFT code, r²SCAN single point with band energies (8 atoms, 400 k-points, bands at 184 k-points): 26 s on 4 vCPUs (AMD EPYC).", "Our DFT code, r²SCAN single point with density of states (8 atoms, 243 k-points, 1,944-point k-mesh for the density of states): 17 s on 4 vCPUs (AMD EPYC).", "Our DFT code, r²SCAN+SOC single point with density of states (8 atoms, 243 k-points, 1,944-point k-mesh for the density of states): 20 s on 16 vCPUs (AMD EPYC).", "Together these used 13 vCPU-minutes."]}}